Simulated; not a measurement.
{"series": "dissociative adsorption, as the face changes (reaction: SiH₂Cl₂(g) → SiH₂Cl* + Cl*; crystal: Si; cover of the other sites: H; site's atoms: Si and Ge)", "what_changes": "the face", "about": "These values are gathered from the members' own records, and the series may have further members that aren't given here. A pair of members is compared in the methods that have both. The methods disagree on it if two put it in opposite orders, each by more than any stated margin, and it's otherwise too close to tell if one is within that margin. Signs are counted likewise. A percentage is null where the mean size is within the margin. Agreement between methods doesn't show that they're right.", "quantities": [{"quantity": "the barrier from the lowest earlier minimum on the surface to the saddle, in eV", "methods_and_checks": [{"for": ["(001)-2×1 with rebonded SB steps, at two neighbouring rebonded atoms at a step's foot (bare Si and bare Ge)", "(001)-2×1, at the two atoms of one dimer (bare Si and bare Ge)"], "about": "Plane-wave PAW DFT on slabs in the DFT code, with no zero-point terms. A learned potential proposed the structures, r²SCAN+rVV10 converged them, and any other method is a single point on those. This sort of step missed our check against measurements. Against 3 measured activation energies of hydrides' and HCl's sticking on Si(001) and Ge(001), with zero-point terms added and the lowest of our mechanisms for each, r²SCAN+rVV10 was off by 0.33 eV on average (98% of their mean size), and too low in each. On the same structures the error was 0.26 eV (77%) in HSE06-D3(BJ), 0.21 eV (62%) in rev-vdW-DF2, 0.19 eV (57%) in RPBE. An apparent activation energy of sticking is only a rough measure of the saddle's energy from the gas. RPBE has no dispersion term, so can put a state that dispersion binds, as it does a large adsorbed molecule, far too high. The methods' agreement is therefore also counted without it."}, {"for": ["(110), at two bonded surface atoms (bare Si and bare Ge)"], "about": "Plane-wave PAW DFT on slabs in the DFT code, with no zero-point terms. A learned potential proposed the structures, r²SCAN+rVV10 converged them, and any other method is a single point on those. This sort of step missed our check against measurements. Against 3 measured activation energies of hydrides' and HCl's sticking on Si(001) and Ge(001), with zero-point terms added and the lowest of our mechanisms for each, r²SCAN+rVV10 was off by 0.33 eV on average (98% of their mean size), and too low in each. On the same structures the error was 0.26 eV (77%) in HSE06-D3(BJ), 0.21 eV (62%) in rev-vdW-DF2, 0.19 eV (57%) in RPBE. An apparent activation energy of sticking is only a rough measure of the saddle's energy from the gas. RPBE has no dispersion term, so can put a state that dispersion binds, as it does a large adsorbed molecule, far too high. The methods' agreement is therefore also counted without it. A value “on a cluster” is a hybrid's on the slab, corrected to the named method on a cluster that is cut from it, and so isn't independent of that hybrid's."}], "members": [{"member": "(001)-2×1 with rebonded SB steps, at two neighbouring rebonded atoms at a step's foot (bare Si and bare Ge)", "note": "Its own record lists a doubt.", "r²SCAN+rVV10": 0.07, "HSE06-D3(BJ)": 0.04, "rev-vdW-DF2": 0.12, "RPBE": 0.15}, {"member": "(001)-2×1, at the two atoms of one dimer (bare Si and bare Ge)", "r²SCAN+rVV10": 0.12, "HSE06-D3(BJ)": 0.12, "rev-vdW-DF2": 0.18, "RPBE": 0.17, "ωB97M-V": 0.21}, {"member": "(110), at two bonded surface atoms (bare Si and bare Ge)", "r²SCAN+rVV10": 0.15, "CCSD(T) on a cluster": 0.24, "HSE06-D3(BJ)": 0.17, "rev-vdW-DF2": 0.22, "RPBE": 0.27, "ωB97M-V on a cluster": 0.23}], "agreement": {"margin": 0.03, "all methods but RPBE and CCSD(T) on a cluster and ωB97M-V on a cluster": {"on_each_member's_sign": {"agree": 3, "disagree": 0}, "on_each_pair's_order": {"agree": 2, "disagree": 0, "too_close_to_tell": 1}}, "all methods": {"on_each_member's_sign": {"agree": 3, "disagree": 0}, "on_each_pair's_order": {"agree": 1, "disagree": 0, "too_close_to_tell": 2}}, "HSE06-D3(BJ) against r²SCAN+rVV10": {"on_each_member's_sign": {"agree": 3, "disagree": 0}, "on_each_pair's_order": {"agree": 2, "disagree": 0, "too_close_to_tell": 1}, "mean_difference": -0.00333, "mean_absolute_difference_as_percent_of_the_mean_size": 14.7, "mean_absolute_difference_in_changes_between_members_as_percent_of_their_mean_size": 62.5}, "rev-vdW-DF2 against r²SCAN+rVV10": {"on_each_member's_sign": {"agree": 3, "disagree": 0}, "on_each_pair's_order": {"agree": 2, "disagree": 0, "too_close_to_tell": 1}, "mean_difference": 0.06, "mean_absolute_difference_as_percent_of_the_mean_size": 52.9, "mean_absolute_difference_in_changes_between_members_as_percent_of_their_mean_size": 25.0}, "RPBE against r²SCAN+rVV10": {"on_each_member's_sign": {"agree": 3, "disagree": 0}, "on_each_pair's_order": {"agree": 1, "disagree": 0, "too_close_to_tell": 2}, "mean_difference": 0.0833, "mean_absolute_difference_as_percent_of_the_mean_size": 73.5, "mean_absolute_difference_in_changes_between_members_as_percent_of_their_mean_size": 87.5}}}, {"quantity": "the largest rise on the whole way from the reactants to the products, any desorption included, in eV", "methods_and_checks": [{"for": ["(001)-2×1 with rebonded SB steps, at two neighbouring rebonded atoms at a step's foot (bare Si and bare Ge)", "(001)-2×1, at the two atoms of one dimer (bare Si and bare Ge)"], "about": "Plane-wave PAW DFT on slabs in the DFT code, with no zero-point terms. A learned potential proposed the structures, r²SCAN+rVV10 converged them, and any other method is a single point on those. This sort of step missed our check against measurements. Against 3 measured activation energies of hydrides' and HCl's sticking on Si(001) and Ge(001), with zero-point terms added and the lowest of our mechanisms for each, r²SCAN+rVV10 was off by 0.33 eV on average (98% of their mean size), and too low in each. On the same structures the error was 0.26 eV (77%) in HSE06-D3(BJ), 0.21 eV (62%) in rev-vdW-DF2, 0.19 eV (57%) in RPBE. An apparent activation energy of sticking is only a rough measure of the saddle's energy from the gas. RPBE has no dispersion term, so can put a state that dispersion binds, as it does a large adsorbed molecule, far too high. The methods' agreement is therefore also counted without it."}, {"for": ["(110), at two bonded surface atoms (bare Si and bare Ge)"], "about": "Plane-wave PAW DFT on slabs in the DFT code, with no zero-point terms. A learned potential proposed the structures, r²SCAN+rVV10 converged them, and any other method is a single point on those. This sort of step missed our check against measurements. Against 3 measured activation energies of hydrides' and HCl's sticking on Si(001) and Ge(001), with zero-point terms added and the lowest of our mechanisms for each, r²SCAN+rVV10 was off by 0.33 eV on average (98% of their mean size), and too low in each. On the same structures the error was 0.26 eV (77%) in HSE06-D3(BJ), 0.21 eV (62%) in rev-vdW-DF2, 0.19 eV (57%) in RPBE. An apparent activation energy of sticking is only a rough measure of the saddle's energy from the gas. RPBE has no dispersion term, so can put a state that dispersion binds, as it does a large adsorbed molecule, far too high. The methods' agreement is therefore also counted without it. A value “on a cluster” is a hybrid's on the slab, corrected to the named method on a cluster that is cut from it, and so isn't independent of that hybrid's."}], "members": [{"member": "(001)-2×1 with rebonded SB steps, at two neighbouring rebonded atoms at a step's foot (bare Si and bare Ge)", "note": "Its own record lists a doubt.", "r²SCAN+rVV10": 0.07, "HSE06-D3(BJ)": 0.04, "rev-vdW-DF2": 0.12, "RPBE": 0.15}, {"member": "(001)-2×1, at the two atoms of one dimer (bare Si and bare Ge)", "r²SCAN+rVV10": 0.12, "HSE06-D3(BJ)": 0.12, "rev-vdW-DF2": 0.18, "RPBE": 0.3, "ωB97M-V": 0.21}, {"member": "(110), at two bonded surface atoms (bare Si and bare Ge)", "r²SCAN+rVV10": 0.15, "CCSD(T) on a cluster": 0.24, "HSE06-D3(BJ)": 0.17, "rev-vdW-DF2": 0.22, "RPBE": 0.54, "ωB97M-V on a cluster": 0.23}], "agreement": {"margin": 0.03, "all methods but RPBE and CCSD(T) on a cluster and ωB97M-V on a cluster": {"on_each_member's_sign": {"agree": 3, "disagree": 0}, "on_each_pair's_order": {"agree": 2, "disagree": 0, "too_close_to_tell": 1}}, "all methods": {"on_each_member's_sign": {"agree": 3, "disagree": 0}, "on_each_pair's_order": {"agree": 2, "disagree": 0, "too_close_to_tell": 1}}, "HSE06-D3(BJ) against r²SCAN+rVV10": {"on_each_member's_sign": {"agree": 3, "disagree": 0}, "on_each_pair's_order": {"agree": 2, "disagree": 0, "too_close_to_tell": 1}, "mean_difference": -0.00333, "mean_absolute_difference_as_percent_of_the_mean_size": 14.7, "mean_absolute_difference_in_changes_between_members_as_percent_of_their_mean_size": 62.5}, "rev-vdW-DF2 against r²SCAN+rVV10": {"on_each_member's_sign": {"agree": 3, "disagree": 0}, "on_each_pair's_order": {"agree": 2, "disagree": 0, "too_close_to_tell": 1}, "mean_difference": 0.06, "mean_absolute_difference_as_percent_of_the_mean_size": 52.9, "mean_absolute_difference_in_changes_between_members_as_percent_of_their_mean_size": 25.0}, "RPBE against r²SCAN+rVV10": {"on_each_member's_sign": {"agree": 3, "disagree": 0}, "on_each_pair's_order": {"agree": 2, "disagree": 0, "too_close_to_tell": 1}, "mean_difference": 0.217, "mean_absolute_difference_as_percent_of_the_mean_size": 191.2, "mean_absolute_difference_in_changes_between_members_as_percent_of_their_mean_size": 387.5}}}, {"quantity": "the saddle's energy from the gas, in eV", "methods_and_checks": [{"for": ["(001)-2×1 with rebonded SB steps, at two neighbouring rebonded atoms at a step's foot (bare Si and bare Ge)", "(001)-2×1, at the two atoms of one dimer (bare Si and bare Ge)"], "about": "Plane-wave PAW DFT on slabs in the DFT code, with no zero-point terms. A learned potential proposed the structures, r²SCAN+rVV10 converged them, and any other method is a single point on those. This sort of step missed our check against measurements. Against 3 measured activation energies of hydrides' and HCl's sticking on Si(001) and Ge(001), with zero-point terms added and the lowest of our mechanisms for each, r²SCAN+rVV10 was off by 0.33 eV on average (98% of their mean size), and too low in each. On the same structures the error was 0.26 eV (77%) in HSE06-D3(BJ), 0.21 eV (62%) in rev-vdW-DF2, 0.19 eV (57%) in RPBE. An apparent activation energy of sticking is only a rough measure of the saddle's energy from the gas. RPBE has no dispersion term, so can put a state that dispersion binds, as it does a large adsorbed molecule, far too high. The methods' agreement is therefore also counted without it."}, {"for": ["(110), at two bonded surface atoms (bare Si and bare Ge)"], "about": "Plane-wave PAW DFT on slabs in the DFT code, with no zero-point terms. A learned potential proposed the structures, r²SCAN+rVV10 converged them, and any other method is a single point on those. This sort of step missed our check against measurements. Against 3 measured activation energies of hydrides' and HCl's sticking on Si(001) and Ge(001), with zero-point terms added and the lowest of our mechanisms for each, r²SCAN+rVV10 was off by 0.33 eV on average (98% of their mean size), and too low in each. On the same structures the error was 0.26 eV (77%) in HSE06-D3(BJ), 0.21 eV (62%) in rev-vdW-DF2, 0.19 eV (57%) in RPBE. An apparent activation energy of sticking is only a rough measure of the saddle's energy from the gas. RPBE has no dispersion term, so can put a state that dispersion binds, as it does a large adsorbed molecule, far too high. The methods' agreement is therefore also counted without it. A value “on a cluster” is a hybrid's on the slab, corrected to the named method on a cluster that is cut from it, and so isn't independent of that hybrid's."}], "members": [{"member": "(001)-2×1 with rebonded SB steps, at two neighbouring rebonded atoms at a step's foot (bare Si and bare Ge)", "note": "Its own record lists a doubt.", "r²SCAN+rVV10": -0.37, "HSE06-D3(BJ)": -0.58, "rev-vdW-DF2": -0.54, "RPBE": 0.15}, {"member": "(001)-2×1, at the two atoms of one dimer (bare Si and bare Ge)", "r²SCAN+rVV10": -0.31, "HSE06-D3(BJ)": -0.44, "rev-vdW-DF2": -0.23, "RPBE": 0.3, "ωB97M-V": -0.36}, {"member": "(110), at two bonded surface atoms (bare Si and bare Ge)", "r²SCAN+rVV10": -0.22, "CCSD(T) on a cluster": -0.17, "HSE06-D3(BJ)": -0.34, "rev-vdW-DF2": -0.13, "RPBE": 0.54, "ωB97M-V on a cluster": -0.26}], "agreement": {"margin": 0.03, "all methods but RPBE and CCSD(T) on a cluster and ωB97M-V on a cluster": {"on_each_member's_sign": {"agree": 3, "disagree": 0}, "on_each_pair's_order": {"agree": 3, "disagree": 0}}, "all methods": {"on_each_member's_sign": {"agree": 0, "disagree": 3}, "on_each_pair's_order": {"agree": 3, "disagree": 0}}, "HSE06-D3(BJ) against r²SCAN+rVV10": {"on_each_member's_sign": {"agree": 3, "disagree": 0}, "on_each_pair's_order": {"agree": 3, "disagree": 0}, "mean_difference": -0.153, "mean_absolute_difference_as_percent_of_the_mean_size": 51.1, "mean_absolute_difference_in_changes_between_members_as_percent_of_their_mean_size": 60.0}, "rev-vdW-DF2 against r²SCAN+rVV10": {"on_each_member's_sign": {"agree": 3, "disagree": 0}, "on_each_pair's_order": {"agree": 3, "disagree": 0}, "mean_difference": 0.0, "mean_absolute_difference_as_percent_of_the_mean_size": 37.8, "mean_absolute_difference_in_changes_between_members_as_percent_of_their_mean_size": 173.3}, "RPBE against r²SCAN+rVV10": {"on_each_member's_sign": {"agree": 0, "disagree": 3}, "on_each_pair's_order": {"agree": 3, "disagree": 0}, "mean_difference": 0.63, "mean_absolute_difference_as_percent_of_the_mean_size": 210.0, "mean_absolute_difference_in_changes_between_members_as_percent_of_their_mean_size": 160.0}}}, {"quantity": "the adsorption energy, in eV", "methods_and_checks": [{"for": ["(001)-2×1 with rebonded SB steps, at two neighbouring rebonded atoms at a step's foot (bare Si and bare Ge)", "(001)-2×1, at the two atoms of one dimer (bare Si and bare Ge)"], "about": "Plane-wave PAW DFT on slabs in the DFT code, with no zero-point terms. A learned potential proposed the structures, r²SCAN+rVV10 converged them, and any other method is a single point on those. This sort of step missed our check against measurements. Against 3 measured activation energies of hydrides' and HCl's sticking on Si(001) and Ge(001), with zero-point terms added and the lowest of our mechanisms for each, r²SCAN+rVV10 was off by 0.33 eV on average (98% of their mean size), and too low in each. On the same structures the error was 0.26 eV (77%) in HSE06-D3(BJ), 0.21 eV (62%) in rev-vdW-DF2, 0.19 eV (57%) in RPBE. An apparent activation energy of sticking is only a rough measure of the saddle's energy from the gas. RPBE has no dispersion term, so can put a state that dispersion binds, as it does a large adsorbed molecule, far too high. The methods' agreement is therefore also counted without it."}, {"for": ["(110), at two bonded surface atoms (bare Si and bare Ge)"], "about": "Plane-wave PAW DFT on slabs in the DFT code, with no zero-point terms. A learned potential proposed the structures, r²SCAN+rVV10 converged them, and any other method is a single point on those. This sort of step missed our check against measurements. Against 3 measured activation energies of hydrides' and HCl's sticking on Si(001) and Ge(001), with zero-point terms added and the lowest of our mechanisms for each, r²SCAN+rVV10 was off by 0.33 eV on average (98% of their mean size), and too low in each. On the same structures the error was 0.26 eV (77%) in HSE06-D3(BJ), 0.21 eV (62%) in rev-vdW-DF2, 0.19 eV (57%) in RPBE. An apparent activation energy of sticking is only a rough measure of the saddle's energy from the gas. RPBE has no dispersion term, so can put a state that dispersion binds, as it does a large adsorbed molecule, far too high. The methods' agreement is therefore also counted without it. A value “on a cluster” is a hybrid's on the slab, corrected to the named method on a cluster that is cut from it, and so isn't independent of that hybrid's."}], "members": [{"member": "(001)-2×1 with rebonded SB steps, at two neighbouring rebonded atoms at a step's foot (bare Si and bare Ge)", "note": "Its own record lists a doubt.", "r²SCAN+rVV10": -0.44, "HSE06-D3(BJ)": -0.62, "rev-vdW-DF2": -0.66, "RPBE": 0.0}, {"member": "(001)-2×1, at the two atoms of one dimer (bare Si and bare Ge)", "r²SCAN+rVV10": -0.43, "HSE06-D3(BJ)": -0.56, "rev-vdW-DF2": -0.42, "RPBE": 0.13, "ωB97M-V": -0.58}, {"member": "(110), at two bonded surface atoms (bare Si and bare Ge)", "r²SCAN+rVV10": -0.37, "CCSD(T) on a cluster": -0.41, "HSE06-D3(BJ)": -0.51, "rev-vdW-DF2": -0.35, "RPBE": 0.26, "ωB97M-V on a cluster": -0.49}], "agreement": {"margin": 0.03, "all methods but RPBE and CCSD(T) on a cluster and ωB97M-V on a cluster": {"on_each_member's_sign": {"agree": 3, "disagree": 0}, "on_each_pair's_order": {"agree": 2, "disagree": 0, "too_close_to_tell": 1}}, "all methods": {"on_each_member's_sign": {"agree": 0, "disagree": 2, "too_close_to_tell": 1}, "on_each_pair's_order": {"agree": 2, "disagree": 0, "too_close_to_tell": 1}}, "HSE06-D3(BJ) against r²SCAN+rVV10": {"on_each_member's_sign": {"agree": 3, "disagree": 0}, "on_each_pair's_order": {"agree": 2, "disagree": 0, "too_close_to_tell": 1}, "mean_difference": -0.15, "mean_absolute_difference_as_percent_of_the_mean_size": 36.3, "mean_absolute_difference_in_changes_between_members_as_percent_of_their_mean_size": 71.4}, "rev-vdW-DF2 against r²SCAN+rVV10": {"on_each_member's_sign": {"agree": 3, "disagree": 0}, "on_each_pair's_order": {"agree": 2, "disagree": 0, "too_close_to_tell": 1}, "mean_difference": -0.0633, "mean_absolute_difference_as_percent_of_the_mean_size": 20.2, "mean_absolute_difference_in_changes_between_members_as_percent_of_their_mean_size": 342.9}, "RPBE against r²SCAN+rVV10": {"on_each_member's_sign": {"agree": 0, "disagree": 2, "too_close_to_tell": 1}, "on_each_pair's_order": {"agree": 2, "disagree": 0, "too_close_to_tell": 1}, "mean_difference": 0.543, "mean_absolute_difference_as_percent_of_the_mean_size": 131.5, "mean_absolute_difference_in_changes_between_members_as_percent_of_their_mean_size": 271.4}}}, {"quantity": "the reaction energy, in eV", "methods_and_checks": [{"for": ["(001)-2×1 with rebonded SB steps, at two neighbouring rebonded atoms at a step's foot (bare Si and bare Ge)", "(001)-2×1, at the two atoms of one dimer (bare Si and bare Ge)"], "about": "Plane-wave PAW DFT on slabs in the DFT code, with no zero-point terms. A learned potential proposed the structures, r²SCAN+rVV10 converged them, and any other method is a single point on those. This sort of step missed our check against measurements. Against 3 measured activation energies of hydrides' and HCl's sticking on Si(001) and Ge(001), with zero-point terms added and the lowest of our mechanisms for each, r²SCAN+rVV10 was off by 0.33 eV on average (98% of their mean size), and too low in each. On the same structures the error was 0.26 eV (77%) in HSE06-D3(BJ), 0.21 eV (62%) in rev-vdW-DF2, 0.19 eV (57%) in RPBE. An apparent activation energy of sticking is only a rough measure of the saddle's energy from the gas. RPBE has no dispersion term, so can put a state that dispersion binds, as it does a large adsorbed molecule, far too high. The methods' agreement is therefore also counted without it."}, {"for": ["(110), at two bonded surface atoms (bare Si and bare Ge)"], "about": "Plane-wave PAW DFT on slabs in the DFT code, with no zero-point terms. A learned potential proposed the structures, r²SCAN+rVV10 converged them, and any other method is a single point on those. This sort of step missed our check against measurements. Against 3 measured activation energies of hydrides' and HCl's sticking on Si(001) and Ge(001), with zero-point terms added and the lowest of our mechanisms for each, r²SCAN+rVV10 was off by 0.33 eV on average (98% of their mean size), and too low in each. On the same structures the error was 0.26 eV (77%) in HSE06-D3(BJ), 0.21 eV (62%) in rev-vdW-DF2, 0.19 eV (57%) in RPBE. An apparent activation energy of sticking is only a rough measure of the saddle's energy from the gas. RPBE has no dispersion term, so can put a state that dispersion binds, as it does a large adsorbed molecule, far too high. The methods' agreement is therefore also counted without it. A value “on a cluster” is a hybrid's on the slab, corrected to the named method on a cluster that is cut from it, and so isn't independent of that hybrid's."}], "members": [{"member": "(001)-2×1 with rebonded SB steps, at two neighbouring rebonded atoms at a step's foot (bare Si and bare Ge)", "note": "Its own record lists a doubt.", "r²SCAN+rVV10": -2.34, "HSE06-D3(BJ)": -2.56, "rev-vdW-DF2": -2.3, "RPBE": -1.68}, {"member": "(001)-2×1, at the two atoms of one dimer (bare Si and bare Ge)", "r²SCAN+rVV10": -2.19, "HSE06-D3(BJ)": -2.37, "rev-vdW-DF2": -1.95, "RPBE": -1.28, "ωB97M-V": -2.34}, {"member": "(110), at two bonded surface atoms (bare Si and bare Ge)", "r²SCAN+rVV10": -2.12, "HSE06-D3(BJ)": -2.3, "rev-vdW-DF2": -1.87, "RPBE": -1.07}], "agreement": {"margin": 0.03, "all methods but RPBE": {"on_each_member's_sign": {"agree": 3, "disagree": 0}, "on_each_pair's_order": {"agree": 3, "disagree": 0}}, "all methods": {"on_each_member's_sign": {"agree": 3, "disagree": 0}, "on_each_pair's_order": {"agree": 3, "disagree": 0}}, "HSE06-D3(BJ) against r²SCAN+rVV10": {"on_each_member's_sign": {"agree": 3, "disagree": 0}, "on_each_pair's_order": {"agree": 3, "disagree": 0}, "mean_difference": -0.193, "mean_absolute_difference_as_percent_of_the_mean_size": 8.7, "mean_absolute_difference_in_changes_between_members_as_percent_of_their_mean_size": 18.2}, "rev-vdW-DF2 against r²SCAN+rVV10": {"on_each_member's_sign": {"agree": 3, "disagree": 0}, "on_each_pair's_order": {"agree": 3, "disagree": 0}, "mean_difference": 0.177, "mean_absolute_difference_as_percent_of_the_mean_size": 8.0, "mean_absolute_difference_in_changes_between_members_as_percent_of_their_mean_size": 95.5}, "RPBE against r²SCAN+rVV10": {"on_each_member's_sign": {"agree": 3, "disagree": 0}, "on_each_pair's_order": {"agree": 3, "disagree": 0}, "mean_difference": 0.873, "mean_absolute_difference_as_percent_of_the_mean_size": 39.4, "mean_absolute_difference_in_changes_between_members_as_percent_of_their_mean_size": 177.3}}}]}